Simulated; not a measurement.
{"formula": "ZrI2Br", "space_group": "Cmcm", "property": "orbital make-up of the electronic states", "method": {"name": "r²SCAN+rVV10, with Löwdin's projections of the states", "program": "our DFT code", "known_error": "In our tests on 61 crystals, our DFT code and VASP agreed within 0.05 eV on a centre and 1 point on a share nine times in ten, but another choice of orbitals often changes a share by 10 to 60% of itself, and typically moves a centre by 0.1 eV, or by 0.3 for an early metal's d and 0.7 for a metal's p."}, "notes": ["Our DFT code projects the states on free atoms' orbitals, made orthogonal by Löwdin's method, and our own script averages over energy, so counts and shares are approximate.", "A shell's centre is the mean energy of the middle 80% of its filled states, over all its element's atoms, and its marks are the means around their 10% and 90% points. Its count includes its share of the bonds, so a formally empty shell has one too.", "Energies are from the Fermi level, and states are counted down to −17 eV. A shell may have gaps between its marks, so its centre is a mean and needn't be a level. Weight in a distant band can pull a mark far out, and the centre too.", "Densities of states are of both spins, and are converged to about 5%, except beside narrow peaks and in dips. Those at the Fermi level are averaged over about 0.1 eV, so beside a steep edge they take in its tail.", "The rest of the states lies in shells that aren't named, such as most elements' outer s, or in no orbital, as between the atoms. Most metals' empty p shells aren't projected on, so their neighbours' counts and shares take in part of that weight.", "These states are calculated without spin–orbit coupling, which would split Br 4p and I 5p.", "The remaining notes are on the crystal's structure and ground state.", "Without a U, r²SCAN+rVV10 can turn an insulating oxide or halide with moments into a metal.", "r²SCAN+rVV10 can give a metal moments that are too large, or that the real one lacks, and can choose the wrong order."], "caution": "The crystal's structure or ground state is in some doubt; see the notes after the results.", "structure": {"cell": {"a": 12.912, "b": 6.929, "c": 6.42}, "sites": [["Zr", "4a", 0, 0, 0], ["I", "8g", 0.1609, 0.1817, 0.25], ["Br", "4c", 0, 0.6869, 0.25]], "relaxed_in": "r²SCAN+rVV10", "starting_structure": "a calculated one from the Open Quantum Materials Database"}, "values": {"filled_shells": {"Zr 4d": {"electrons_per_atom": 2.8, "centre_eV": -3.9, "lower_mark_eV": null, "upper_mark_eV": -0.8}, "I 5p": {"electrons_per_atom": 5.2, "centre_eV": -4.02, "lower_mark_eV": -5.5, "upper_mark_eV": -2.8}, "Br 4p": {"electrons_per_atom": 5.3, "centre_eV": -4.92, "lower_mark_eV": -6.0, "upper_mark_eV": -3.4}}, "states_at_the_fermi_level_per_eV_per_atom": 0.14, "mean_states_per_eV_per_atom_in_ranges_from_the_fermi_level": {"−1.5 to 0 eV": 0.13, "−0.3 to 0 eV": 0.13, "0 to 0.3 eV": 0.41, "0 to 1.5 eV": 0.74}, "shares_at_the_fermi_level_percent": {"Zr 4d": 76, "I 5p": 15, "Br 4p": 4, "the rest": 5}, "states_at_the_fermi_level_per_eV_per_atom_of_its_element": {"Zr 4d": 0.42, "I 5p": 0.042, "Br 4p": 0.02}}, "ground_state": {"method": "r²SCAN+rVV10", "program": "our DFT code", "energy_above_hull_meV_per_atom": 6, "magnetic_order": "antiferromagnetic", "kind_of_order_is_decided_in_this_method": false}, "notes_on_the_results": {"notes": ["Part of Zr 4d lies far down, among the s bands, which pull its lower mark down to −7.9 eV, so that isn't given as a value.", "Within 1.5 eV of the Fermi level the density of states, per eV and atom and averaged over about 0.1 eV, is highest (1.87) at +0.50 eV. It stays above half of that from +0.33 to +0.93 eV. Within 1.5 eV of the Fermi level it is lowest (0.087) at +1.25 eV.", "The remaining notes are on the crystal's structure and ground state.", "An estimate puts this formula's other structure higher. It rests on a stored DFT result in our DFT code's r²SCAN, shifted by a fit to the scale of our DFT code's r²SCAN+rVV10. Only the shift depends on a structure that a learned potential relaxed.", "The magnetic order is undecided, since the lowest states are too close to rank with confidence."]}, "run_times": {"this_property": ["Our DFT code, r²SCAN+rVV10 single point with density of states, 2 runs (16 atoms, 500-point k-mesh for the density of states, spin-polarised): 75 s (90 k-points) and 3.7 min (360 k-points) on 16 vCPUs."]}}